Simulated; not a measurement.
{"what": "Modifying a surface, as before an etch: N replaced by 3 Cl, on bare AlN(10-10)", "coverage": "2 exchanges in the cell, which is 2.2 per nm², or 1/3 for each (1×1) cell of the unreconstructed face", "series": "The coverage changes, through 1, 2, 3 and 4 in the cell.", "method": "Plane-wave PAW DFT in our DFT code, with a smooth cutoff centred on 570 eV, a Γ-centred 2×2 mesh, a dipole correction, and Gaussian smearing of 0.02 eV, extrapolated to zero. Slabs and gases were relaxed in r²SCAN+rVV10. RPBE, rev-vdW-DF2 and HSE06 are single points on the r²SCAN+rVV10 structures and lattice, and of those only rev-vdW-DF2 has dispersion. The cell keeps the untreated lattice, so a modified layer can be strained. Energies have no zero-point, thermal or spin–orbit terms, and none is a barrier. Each slab's energy had a search for lower electronic states, spin-polarised ones included (a lighter one in HSE06). Each gas is the lowest of a few shapes, in each functional's own lowest spin, which needn't be the measured ground state.", "starting_surface": "Al₄₈N₄₈, over 92.6 Å². The slab was cut from the bulk crystal, with 4 bilayers and a bare, relaxed back. The lowest 2 are held.", "search": "Basin hopping with short anneals, on the learned potentials PET-MAD-XS and PET-MAD-S (1.6), which have no spin, tried 7,192 structures, with the added atoms on the surface, in its bonds and beneath it. From the lowest, 200 more were tried on another learned potential. The lowest structures on like materials, at a lower coverage (repeated at other sites) and with other added elements were also tried here, first on a learned potential. The surface's own atoms could move, but none was added or lost beyond the exchange, which fixes only the net composition. A structure didn't count if a molecule had come off, if two like added atoms had bonded, if one lay among the held atoms, or if it stood over 6 Å above the starting top. DFT calculated 20 of them and relaxed 14, with PET-MAD-S choosing the optimiser's steps. The lowest in this cell needn't be the real surface's form, nor one that it can reach.", "known_errors": "This surface's values haven't been checked against measurements. On elemental metals, r²SCAN+rVV10 overbound 14 measured adatoms by a mean 12% of their bonds (0.41 eV), and RPBE erred by 5%. Against nine measured enthalpies of reactions among main-group gases, the bare electronic energies were off by a mean 2% (0.16 eV) in r²SCAN+rVV10, 8% in RPBE, 5% in rev-vdW-DF2 and 2% in HSE06. Against four of tungsten's fluorides, which also lack spin–orbit coupling, r²SCAN+rVV10 overbound by a mean 7% (0.9 eV). Removal energies haven't been checked against measurements, and aren't etch rates. They can jump by several eV between coverages, with how well the hole heals. Of about 1,600 whose remaining atoms another calculation also reached, a fifth were over 10% lower with the rest in its lowest known form. RPBE's removal energies can be far below the others'. In one test each on Si, TiN and HfO₂, relaxing the slabs in RPBE at its own volume raised them by 1, 5 and 19% (up to 0.65 eV), which closed under a fifth of that difference. A second search, twice as hard and from another seed, ended over 0.05 eV a cell above or below the first in 3 of 78 plain overlayers, and in 33 of 76 rebuilt layers. Those 33 differed by a median 3% of the mean reaction energy (0.04 eV), and four by over 10%. On the same structures and one k-point, VASP differed from our DFT code by a mean 0.7% in both 173 reaction energies (0.01 eV) and 100 removal energies (0.03 eV). Lower structures can still have been missed. A rebuilt layer's shift of levels depends on the structure that its search ended in, which all the methods share. In 76 such layers a second search moved it by a mean 22% (0.24 eV) in r²SCAN+rVV10, and by up to 2 eV, with a change of sign. It moved 78 plain overlayers' shifts by a mean 4%, and seven of those by 0.05 to 0.5 eV.", "lowest_structure_in_r²SCAN+rVV10": "Back bonds broken in the cell, besides those of the atoms that were exchanged: 0. Added atoms that lie beneath a neighbour: 0. Atoms other than H, N, O, S and halogens that lie over 1.2 Å from the starting places that they best match: 1 Al (up to 1.2 Å). New bonds among the surface's own atoms: 2 Al–N.", "reaction_energies_eV (negative is downhill)": [{"reaction": "N(surface) + 3 HCl(g) → 3 Cl(surface) + NH₃(g)", "mean_from_the_starting_surface": {"r²SCAN+rVV10": -5.14, "RPBE": -3.94, "rev-vdW-DF2": -4.71, "HSE06": -4.62}, "methods_on_its_sign": "they agree", "mean_from_1_to_2_in_the_cell": {"r²SCAN+rVV10": -4.82, "RPBE": -3.59, "rev-vdW-DF2": -4.43, "HSE06": -4.24}}, {"reaction": "N(surface) + 3/2 Cl₂(g) → 3 Cl(surface) + 1/2 N₂(g)", "mean_from_the_starting_surface": {"r²SCAN+rVV10": -7.03, "RPBE": -5.85, "rev-vdW-DF2": -6.45, "HSE06": -6.45}, "methods_on_its_sign": "they agree"}], "taking_off_an_atom": {"about": "The energy to take one atom of the surface into the gas, alone or with ligands from within 5 Å. PET-MAD-S ranked up to 12 unlike atoms that have enough within that reach, mostly with only their own and the nearest others, and DFT relaxed what the easiest of those left behind. That had no further search, so each value is an upper bound on its reaction's energy in this cell. A lone atom was taken from a modified site. Bonds and moves are net changes, since a like atom can drop into the hole. Only these products were tried.", "from_this_surface": [{"leaves_as": "AlCl₃(g)", "its_unpaired_electrons_in_r²SCAN+rVV10": 0, "energy_eV": {"r²SCAN+rVV10": 5.94, "RPBE": 3.49, "rev-vdW-DF2": 5.42, "HSE06": 4.91}, "methods_on_the_sign": "they agree", "bonds_cut": {"Al–N": 2, "Al–Cl": 3}, "its_ligands": "It had 2 of its 3 ligands, and took 1 from other atoms.", "atoms_tried": 12, "largest_move_of_the_rest_Å": 0.89}]}, "the_modified_layer": {"about": "All in r²SCAN+rVV10, as means over each group. For the surface's own atoms, two numbers are the values before and after the modification. Bonds are judged by distance. A back bond joins two of the starting surface's atoms, other than H and terminal groups, and counts as broken once it's 25% longer or another atom has gone into it. ICOHP (more negative for a stronger covalent bond, and not a bond energy) and the bond order ICOBI come from our DFT code's own, still provisional projection, and compare only between bonds of the same elements. Bader's charges are left out where their basins are in doubt. Löwdin's depend on the projection, and show only trends.", "added_atoms": [{"atoms": "4 Cl, bonded to 2 Al", "height_over_those_Å": 1.61, "Bader_charge_e": -0.86, "Löwdin_charge_e": -0.12, "Cl–Al": {"length_Å": 2.312, "range_Å": [2.2, 2.49], "ICOHP_eV": -4.67, "ICOBI": 0.54}}, {"atoms": "2 Cl, bonded to 1 Al", "height_over_those_Å": 2.08, "Bader_charge_e": -0.84, "Löwdin_charge_e": -0.3, "Cl–Al": {"length_Å": 2.126, "ICOHP_eV": -7.34, "ICOBI": 0.85}}], "lowest_and_highest_added_atom_over_the_starting_top_Å": [0.48, 2.34], "mean_distance_to_the_nearest_like_added_atom_Å": {"Cl": 3.25}, "the_surface's_atoms": [{"atoms": "8 Al, bonded to 1 Cl of the added atoms", "rise_Å": 0.21, "Bader_charge_e": [2.45, 2.49], "change_of_Löwdin_charge_e": -0.08, "back_bonds_an_atom": {"before": 3.2, "kept": 2.8, "lost_in_the_exchange": 0.5, "new": {"N": 0.2}}, "kept_back_bonds": {"to": "N", "length_Å": [1.837, 1.873], "ICOHP_eV": [-6.07, -5.66], "ICOBI": [0.706, 0.636]}}, {"atoms": "1 Al, bonded to 2 Cl of the added atoms", "rise_Å": -0.09, "Bader_charge_e": [2.5, 2.48], "change_of_Löwdin_charge_e": -0.11, "back_bonds_an_atom": {"before": 4.0, "kept": 2.0, "lost_in_the_exchange": 2.0}, "kept_back_bonds": {"to": "N", "length_Å": [1.929, 1.848], "ICOHP_eV": [-4.95, -6.0], "ICOBI": [0.518, 0.704]}}], "broken_back_bonds_in_the_cell": 0}, "levels_eV": {"about": "The edges are the highest filled and lowest empty levels on the mesh, from the vacuum over the top face. The whole slab's are often states of its untreated back, so the upper half's take only levels with a third or more of their weight above about the starting slab's middle, and can jump by 1 eV or more as a level crosses that share. They are a thin slab's, which may be surface states, and aren't the bulk's ionisation energy or electron affinity.", "edges": {"r²SCAN+rVV10": {"before": {"whole_slab": [-5.83, -2.68], "upper_half": [-5.83, -2.68]}, "after": {"whole_slab": [-7.23, -4.32], "upper_half": [-7.23, -3.13]}}, "HSE06": {"before": {"whole_slab": [-6.3, -2.43], "upper_half": [-6.3, -2.43]}, "after": {"whole_slab": [-7.84, -4.2], "upper_half": [-7.84, -2.98]}}}, "rise_of_the_vacuum_level_over_the_held_atoms'_potential": {"r²SCAN+rVV10": 1.76, "RPBE": 1.75, "rev-vdW-DF2": 1.64, "HSE06": 1.89}}, "other_structures": {"others_that_r²SCAN+rVV10_relaxed_to_within_0.01_to_0.2_eV_a_cell": 3, "some_with_other_sites_or_bonds (which needn't be the next lowest)": [{"r²SCAN+rVV10_energy_above_this_one_eV_a_cell": 0.16, "added_atoms": "3 Cl bonded to 1 Al; 3 Cl bonded to 2 Al. Broken bonds of the surface's own: 0. New ones: 2."}, {"r²SCAN+rVV10_energy_above_this_one_eV_a_cell": 0.74, "added_atoms": "4 Cl bonded to 2 Al; 2 Cl bonded to 1 Al. Broken bonds of the surface's own: 2. New ones: 4."}]}, "structure": {"about": "Relaxed in r²SCAN+rVV10, in Cartesian Å, and without its 48 deepest atoms.", "cell": [[10.556, 0.0, 0.0], [-4.685, 8.773, 0.0], [0.0, 0.0, 28.0]], "added": ["Cl 8.17 0.77 13.20", "Cl 5.63 5.59 13.08", "Cl -0.47 7.59 12.80", "Cl 1.75 3.55 12.78", "Cl 4.36 1.74 11.39", "Cl 7.12 3.18 11.34"], "others": ["Al 8.49 0.59 11.11", "Al 0.95 7.86 11.03", "Al 5.58 6.08 11.01", "Al 2.71 4.53 10.94", "Al 0.23 3.01 10.89", "Al -2.04 7.42 10.88", "N 1.72 0.17 10.83", "N -0.66 4.55 10.80", "N 1.92 6.19 10.77", "N 4.72 7.69 10.73", "N -0.81 1.64 10.13", "N 6.94 0.11 10.12", "N -3.26 6.12 10.11", "N 4.47 4.73 10.11", "Al -2.24 4.55 10.02", "Al 5.38 3.12 10.01", "Al -4.54 8.76 9.98", "Al 2.57 1.46 9.97", "N 1.86 3.18 9.92", "N -0.46 7.43 9.90", "Al 0.34 5.72 9.89", "Al 3.18 7.21 9.88", "Al 6.64 0.73 8.35", "N 5.73 2.44 8.33", "Al 9.38 2.19 8.32", "N 8.46 3.88 8.26", "Al -3.52 6.60 8.24", "N 3.03 0.97 8.21", "Al -0.77 8.05 8.20", "Al 4.28 5.14 8.20", "N -4.39 8.26 8.16", "Al 1.57 3.66 8.14", "N 3.41 6.78 8.11", "N 0.68 5.31 8.10", "N 8.27 0.97 7.38", "Al 6.84 3.66 7.35", "N 5.95 5.33 7.35", "Al 4.11 2.20 7.33", "N 0.88 8.30 7.33", "N 0.45 2.40 7.32", "Al 4.50 8.08 7.32", "N -1.88 6.79 7.32", "Al 1.37 0.74 7.32", "Al -1.00 5.12 7.31", "N 3.23 3.87 7.30", "Al 1.74 6.61 7.30"]}, "run_times": ["r²SCAN+rVV10 relaxation of the starting surface in our DFT code, with other functionals' single points (96 atoms): 544 s on 16 vCPUs (Intel Xeon).", "r²SCAN+rVV10 relaxations of a gas in our DFT code, with other functionals' single points, 5 runs (2 to 4 atoms): 56 to 291 s each on 8 vCPUs (AMD EPYC).", "relaxations with the treatment undone, on the learned potential PET-MAD-S (1.6): 189 s on 16 vCPUs (Intel Xeon).", "HSE06 single points in our DFT code, from r²SCAN+rVV10's states, 2 runs (96 to 100 atoms): 416 to 525 s each on 32 vCPUs (AMD EPYC, AMD EPYC 9755).", "basin hopping on the learned potentials PET-MAD-XS and PET-MAD-S (1.6), 2 runs (100 atoms): 1,420 to 1,583 s each on 16 vCPUs (AMD EPYC).", "random changes to structures, with no calculation: 7 s on 4 vCPUs (Intel Xeon).", "relaxations with a learned potential, and not DFT, 4 runs (100 atoms): 1 to 34 s each on one shared H100.", "r²SCAN+rVV10 relaxations of a coverage's candidates in our DFT code, with other functionals' single points (100 atoms): 1,263 s on 16 vCPUs (AMD EPYC).", "r²SCAN+rVV10 relaxations of the surfaces that products leave behind, in our DFT code, with other functionals' single points (96 atoms): 255 s on 16 vCPUs (AMD EPYC)."]}